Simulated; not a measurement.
{"formula": "LiLa3GeS7", "space_group": "P6_3", "property": "spin–orbit splittings at the band edges", "method": {"name": "r²SCAN with spin–orbit coupling", "program": "dft", "known_error": "In our tests on 11 semiconductors with no atom heavier than tellurium, r²SCAN's split-off energies were typically 5% under the measured ones (in Carrier and Wei, arXiv:cond-mat/0403409), while its gaps are usually too narrow, and its spin splittings have had only one test against measurement (Sakano et al., arXiv:1205.3005)."}, "notes": ["The bands, and so the gap, were made self-consistent with spin–orbit coupling, with no atom moved.", "The remaining notes are on the crystal's structure and ground state.", "The gap in r²SCAN is typically 20 to 30% too narrow, by our tests."], "structure": {"cell": {"a": 10.391, "c": 5.853}, "sites": [["Li", "2a", 0, 0, 0], ["La", "6c", 0.1258, 0.3569, 0.259], ["Ge", "2b", "1/3", "2/3", 0.8426], ["S", "2b", "1/3", "2/3", 0.4703], ["S", "6c", 0.0853, 0.2423, 0.7408], ["S", "6c", 0.1086, 0.5872, 0.9906]], "relaxed_in": "r²SCAN", "starting_structure": "a guess, made by putting other elements into another crystal's structure, and relaxing or resizing it with learned potentials"}, "values": {"r²SCAN_gap_without_the_coupling_eV": 2.33, "r²SCAN_gap_with_the_coupling_eV": 2.31, "valence_top_at": "Γ", "conduction_bottom_at": "K", "valence_split_off_energy_eV": 0.14, "valence_spin_splitting_meV": 0, "valence_spin_splitting_coefficient_α_eV_Å": 0.06, "conduction_spin_splitting_meV": 0}, "measured": ["Measured: band gap 3.02 eV (hexagonal)."], "ground_state": {"method": "r²SCAN", "program": "dft", "energy_above_hull_meV_per_atom": 0, "magnetic_order": "none"}, "notes_on_the_results": {"notes": ["Without the coupling, the valence edge at Γ has three levels within 136 meV. With it, the second pair of levels there lies 111 meV lower than the first, and the third 229 meV lower. That fits one threefold level which the crystal field has split, with a split-off energy of 144 meV, though the levels' orbitals weren't examined.", "Without the coupling, the conduction edge isn't a threefold level that lies clear of the other bands, so it gets no split-off energy.", "Spins at the valence edge: the band's two branches lie within 1 meV of each other. Near Γ they part by 2αk, with a linear coefficient α of 0.06 eV Å across [0 0 1] and under 0.05 along it. The spins mix Rashba's pattern with a radial one. Their component along any one axis makes up at most 45% of their squared length, with each direction of k weighted by its splitting squared. Rashba's pattern makes up 53% of the spins' squared length, with the same weights.", "Spins at the conduction edge: the band's two branches lie within 1 meV of each other. The edge is a valley away from the k-points at which time reversal makes them meet, so it has no linear coefficient."]}, "run_times": {"this_property": ["r²SCAN+SOC single point with band energies (24 atoms, 36 k-points, with a search for the band edges over many further k-points): 3.9 min on 16 vCPUs (Intel Xeon)."]}}